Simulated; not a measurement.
{"formula": "CrRhIr2", "space_group": "Amm2", "property": "orbital make-up of the electronic states", "method": {"name": "r²SCAN, with Löwdin's projections of the states", "program": "our DFT code", "known_error": "In our tests on 61 crystals, our DFT code and VASP agreed within 0.05 eV on a centre and 1 point on a share nine times in ten, but another choice of orbitals often changes a share by 10 to 60% of itself, and typically moves a centre by 0.1 eV, or by 0.3 for an early metal's d and 0.7 for a metal's p."}, "notes": ["Our DFT code projects the states on free atoms' orbitals, made orthogonal by Löwdin's method, and our own script averages over energy, so counts and shares are approximate.", "A shell's centre is the mean energy of the middle 80% of its filled states, over all its element's atoms, and its marks are the means around their 10% and 90% points. Its count includes its share of the bonds, so a formally empty shell has one too.", "Energies are from the Fermi level, and states are counted down to −12 eV, or −17 for Cr 3d. A shell may have gaps between its marks, so its centre is a mean and needn't be a level. Weight in a distant band can pull a mark far out, and the centre too.", "Densities of states are of both spins, and are converged to about 5%, except beside narrow peaks and in dips. Those at the Fermi level are averaged over about 0.1 eV, so beside a steep edge they take in its tail.", "The rest of the states lies in shells that aren't named, such as most elements' outer s, or in no orbital, as between the atoms. Most metals' empty p shells aren't projected on, so their neighbours' counts and shares take in part of that weight.", "These states are calculated without spin–orbit coupling, which would split Ir 5d.", "The remaining notes are on the crystal's structure and ground state.", "r²SCAN puts the magnetic metals Cr, Fe and Co too low in energy beside many of their compounds, so one that has been made can seem unstable, most of all where that element is among its competing phases.", "r²SCAN can give a metal moments that are too large, or that the real one lacks, and can choose the wrong order."], "caution": "The crystal's structure or ground state is in some doubt; see the notes after the results.", "values": {"filled_shells": {"Cr 3d": {"electrons_per_atom": 5.0, "centre_eV": -2.49, "lower_mark_eV": -5.6, "upper_mark_eV": -0.5}, "Rh 4d": {"electrons_per_atom": 8.2, "centre_eV": -3.41, "lower_mark_eV": -6.0, "upper_mark_eV": -1.0}, "Ir 5d": {"electrons_per_atom": 7.8, "centre_eV": -3.83, "lower_mark_eV": -6.3, "upper_mark_eV": -1.1}}, "states_at_the_fermi_level_per_eV_per_atom": 0.85, "mean_states_per_eV_per_atom_in_ranges_from_the_fermi_level": {"−1.5 to 0 eV": 0.94, "−0.3 to 0 eV": 0.76, "0 to 0.3 eV": 0.91, "0 to 1.5 eV": 1.0}, "shares_at_the_fermi_level_percent": {"Ir 5d": 40, "Cr 3d": 29, "Rh 4d": 24, "the rest": 7}, "states_at_the_fermi_level_per_eV_per_atom_of_its_element": {"Cr 3d": 0.98, "Rh 4d": 0.83, "Ir 5d": 0.68}}, "structure": {"cell": {"a": 4.312, "b": 5.397, "c": 9.368}, "sites": [["Cr", "2a", 0, 0, 0], ["Cr", "2b", 0.5, 0, 0.3348], ["Rh", "4d", 0, 0.2487, 0.2514], ["Ir", "2a", 0, 0, 0.5001], ["Ir", "2b", 0.5, 0, 0.8354], ["Ir", "4e", 0.5, 0.2471, 0.0837]], "relaxed_in": "r²SCAN", "starting_structure": "a calculated one from the Open Quantum Materials Database"}, "ground_state": {"method": "r²SCAN", "program": "our DFT code", "energy_above_hull_meV_per_atom": 34, "magnetic_order": "ferrimagnetic"}, "notes_on_the_results": {"notes": ["Within 1.5 eV of the Fermi level the density of states, per eV and atom and averaged over about 0.1 eV, is highest (1.22) at +0.85 eV. Within 1.5 eV of the Fermi level it is lowest (0.65) at +1.45 eV.", "The remaining notes are on the crystal's structure and ground state.", "In its magnetic order, a distortion shifts atoms by up to 0.01 Å, which is averaged out in the structure that is given."]}, "run_times": {"this_property": ["Our DFT code, r²SCAN single point with density of states (32 atoms, 112 k-points, 672-point k-mesh for the density of states, spin-polarised): 21 min on 16 vCPUs (AMD EPYC)."]}}